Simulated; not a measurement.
{"formula": "SrF2", "space_group": "Fm-3m", "property": "electronic permittivity and Born charges", "method": {"name": "HSE06 perturbation theory, with the ions held, on the structure from r²SCAN", "program": "dft", "known_error": "In our tests of HSE06 on 19 crystals without moments, the electronic permittivity was typically 2% from the measured one, and at worst 35% too low."}, "notes": ["The indices and the reflectance, at normal incidence, hold well below the gap and above the vibrations, and the polarisability is by Clausius and Mossotti's relation.", "The structure's stability wasn't tested in HSE06.", "The remaining notes are on the crystal's structure and ground state.", "The gap of a halide in r²SCAN is typically 25 to 35% too narrow, by our tests."], "values": {"electronic_permittivity": 2.1, "refractive_index": 1.45, "principal_refractive_indices": [1.45, 1.45, 1.45], "birefringence": 0.0, "reflectance_below_the_gap": 0.034, "electronic_polarisability_Å3_per_formula_unit": 3.11, "electronic_permittivity_tensor": [[2.1, 0, 0], [0, 2.1, 0], [0, 0, 2.1]], "born_charges_e": [{"site": "Sr", "mean": 2.39}, {"site": "F", "mean": -1.2}]}, "measured": ["The measured electronic permittivity is 2.07, on a single crystal (quoted by Rodnyi, Physics of the Solid State, 2024).", "The measured refractive index is 1.435, on a powder (Swanson et al., NBS Circular 539, 1955).", "An index that is measured with visible or near-infrared light lies above its long-wavelength limit, and the more so the nearer the light is to the gap.", "Measured: electronic permittivity 2.08 (square of refractive index, labelled sodium D line).", "Measured: electronic permittivity 2.08 (fluorite).", "Measured: refractive index 1.43 (single crystal, at 1064 nm).", "Measured: refractive index 1.442 (C1, at 589 nm).", "Measured: refractive index 1.4316 (high-frequency electronic limit, n infinity)."], "structure": {"cell": {"a": 5.791}, "sites": [["Sr", "4a", 0, 0, 0], ["F", "8c", 0.25, 0.25, 0.25]], "relaxed_in": "r²SCAN", "starting_structure": "a calculated one from the Materials Project"}, "ground_state": {"method": "r²SCAN", "program": "dft", "energy_above_hull_meV_per_atom": 0, "magnetic_order": "none"}, "notes_on_the_results": {"notes": ["The remaining notes are on the crystal's structure and ground state.", "The crystal's relaxation began in space group Pnma with 12 atoms in the primitive cell, and ended within 0.03 Å of the higher symmetry of space group Fm-3m."]}, "run_times": {"this_property": ["HSE06 single point (3 atoms, 4×4×4 k-mesh): 4 s on 16 vCPUs (Intel Xeon).", "HSE06 DFPT permittivity and Born charges with their ground state (3 atoms, 4×4×4 k-mesh, further k-points of its own for the field's response): 10 s on 16 vCPUs (Intel Xeon).", "Together these used 3.7 vCPU-minutes."]}}